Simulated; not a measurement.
{"formula": "Sc3Ni8Zn", "space_group": "R3m", "property": "plasma frequency and Fermi velocity", "method": {"name": "r²SCAN", "program": "The DFT code and BoltzTraP2 26.3.1", "known_error": "In our tests on 28 metals, its plasma frequencies missed the measured ones by 13% in the median and were mostly too high, most of all in the magnets Fe and FeSn, at 1.7 and 2.6 times the measured."}, "notes": ["BoltzTraP2 interpolated the bands from 144 irreducible k-points. The sums over the Fermi surface are at 300 K, without spin–orbit coupling. The plasma frequency is Drude's, unscreened. All electrons are taken to have one mean free path λ, which isn't calculated. Correlations that make electrons heavier are left out."], "structure": {"cell": {"a": 4.784, "c": 23.52}, "sites": [["Sc", "3a", 0, 0, 0], ["Sc", "3a", 0, 0, 0.1286], ["Sc", "3a", 0, 0, 0.5124], ["Ni", "3a", 0, 0, 0.3174], ["Ni", "3a", 0, 0, 0.8175], ["Ni", "9b", 0.1673, 0.8327, 0.4007], ["Ni", "9b", 0.1679, 0.8321, 0.9012], ["Zn", "3a", 0, 0, 0.6333]], "relaxed_in": "r²SCAN", "starting_structure": "a calculated one from the Alexandria database"}, "values": {"plasma_frequency_eV": 3.16, "rms_fermi_velocity_1e5_m_per_s": 2.83, "resistivity_times_mean_free_path_1e-16_ohm_m2": 14.4, "lowest_plasma_frequency_eV": 3.16, "highest_plasma_frequency_eV": 3.17, "resistivity_times_mean_free_path_along_best_axis_1e-16_ohm_m2": 14.2, "resistivity_times_mean_free_path_along_worst_axis_1e-16_ohm_m2": 14.5}, "ground_state": {"method": "r²SCAN", "program": "dft", "energy_above_hull_meV_per_atom": 0, "magnetic_order": "none"}, "notes_on_the_results": {"notes": ["The plasma frequency is 3.16 eV in the ab plane and 3.17 along c, with a root mean square of 3.16. On their own k-mesh, these sums have 0.62 states per eV and atom at the Fermi level.", "The resistivity times λ is 14.5 × 10⁻¹⁶ Ω m² in the ab plane and 14.2 along c, with a harmonic mean of 14.4."]}, "run_times": {"this_property": ["r²SCAN single point with band energies (12 atoms, 256 k-points, bands at 58 k-points): 34 s on 4 vCPUs (AMD EPYC).", "r²SCAN single point with band energies, 2 runs (12 atoms, 256 k-points): 15 s (bands at 144 k-points) and 29 s (bands at 320 k-points) on 16 vCPUs (AMD EPYC).", "BoltzTraP2, band interpolation and Boltzmann transport, 2 runs (12 atoms, 10 bands): 3 s (58 irreducible k-points) and 3 s (144 irreducible k-points) on 4 vCPUs (AMD EPYC).", "Together these used 14 vCPU-minutes."]}}